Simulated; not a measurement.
{"formula": "YAuSi", "space_group": "P6_3/mmc", "property": "relaxed structure and formation energy", "method": {"name": "r²SCAN", "program": "our DFT code", "known_error": "On alloys and other crystals with few anions or none in our tests, it missed measured formation enthalpies by 0.05 eV per atom and volumes by 1.5% on average."}, "notes": ["The values with spin–orbit coupling rest on a further run, with no atom moved. All the others leave it out. In our tests on six compounds, our DFT code and VASP differed by 0.01 eV per atom on average in the coupling's effect on the formation energy.", "The hull is built from a list of measured and predicted phases of these elements, in the same method. Most of those were relaxed by a learned potential and then loosely by DFT, which in a few left the potential's cell as it was.", "In our tests the cohesive energies of 22 transition metals missed by 0.4 eV per atom on average, and a compound carries its elements' errors in proportion.", "The states at the Fermi level are averaged over about 0.1 eV.", "The formation energy is relative to hcp Y (ferromagnetic in r²SCAN, unlike the real metal; the moments lower it by about 40 meV per atom), fcc Au and diamond Si."], "values": {"formation_energy_eV_per_atom": -0.918, "energy_above_hull_meV_per_atom": 0, "cohesive_energy_eV_per_atom": 4.99, "band_gap_eV": 0.0, "states_at_fermi_level_per_eV_per_atom": 0.44, "unenhanced_sommerfeld_coefficient_mJ_per_K2_per_mol_of_atoms": 1.03, "density_g_per_cm3": 8.4, "volume_Å3_per_atom": 20.69, "magnetic_order": "none", "formation_energy_with_spin_orbit_eV_per_atom": -0.952, "band_gap_with_spin_orbit_eV": 0.0, "states_at_fermi_level_with_spin_orbit_per_eV_per_atom": 0.44, "dimensions_of_bonding": 3, "is_polar": false, "nearest_neighbours_Å": {"Au–Si": 2.45, "Y–Au": 3.16}, "neighbours": {"Y": "6 Au at 3.16 Å and 6 Si at 3.16 Å", "Au": "3 Si at 2.45 Å and 6 Y at 3.16 Å", "Si": "3 Au at 2.45 Å and 6 Y at 3.16 Å"}, "shortest_distances_of_other_pairs_Å": {"Y–Y": 3.97}, "lowest_mixture_of_other_formulas": [{"formula": "Y3Au2Si4", "space_group": "C2/m", "share_of_atoms": 0.75, "formation_energy_eV_per_atom": -0.88, "structure_is_from": "OQMD"}, {"formula": "YAu2", "space_group": "I4/mmm", "share_of_atoms": 0.25, "formation_energy_eV_per_atom": -0.919, "structure_is_from": "the Materials Project"}], "energy_above_that_mixture_meV_per_atom": -29}, "measured": ["Measured at an unlisted temperature, in space group P6_3mc: a = 4.288 Å and c = 7.546 Å (Fornasini et al., Journal of Alloys and Compounds, 1992; COD 1510299). The relaxed volume is 3.3% larger. The relaxed crystal is more symmetric than the measured one: its cell's shape differs by strains of up to 4.1%, and its atoms are displaced by up to 0.17 Å.", "Measured on YSiAu (P63mc): volume 20.03 Å³/atom (diffraction)."], "structure": {"cell": {"a": 4.247, "c": 7.947}, "sites": [["Y", "2a", 0, 0, 0], ["Au", "2c", "1/3", "2/3", 0.25], ["Si", "2d", "1/3", "2/3", 0.75]], "relaxed_in": "r²SCAN", "before_relaxation": {"source": "a measured one from the Crystallography Open Database", "space_group": "P6_3mc", "cell": {"a": 4.288, "c": 7.546}, "sites": [["Y", "2a", 0, 0, 0], ["Au", "2b", "1/3", "2/3", 0.234], ["Si", "2b", "1/3", "2/3", 0.775]]}}, "notes_on_the_results": {"notes": ["DFT reaches this structure both by itself and after a learned potential has taken the relaxation's first steps. No distortion of lower symmetry was looked for, except any that an order of spins or orbitals brings, so the crystal may be unstable against one.", "The crystal's relaxation began in space group P6_3mc with 6 atoms in the primitive cell, and ended within 0.03 Å of the higher symmetry of space group P6_3/mmc.", "Another structure of this formula, a measured one (COD 1510299) in space group P6_3mc, is level with the crystal, and has nearly the same volume.", "The relaxed crystal is itself among the listed phases, one built by analogy with a form of YCuSi.", "No lower state came from starting with parallel spins."]}, "run_times": {"relaxation_and_ground_state": ["Our DFT code, r²SCAN single point, 5 runs (6 atoms): from 6 s (405 k-points, light settings) to 48 s (405 k-points, spin-polarised, light settings) on 4 vCPUs, summing to 2.2 min.", "Our DFT code, r²SCAN relaxation, 2 runs (6 atoms): 62 s (196 k-points, 9 steps) and 1.7 min (405 k-points, 12 steps) on 4 vCPUs (Intel Xeon).", "Our DFT code, r²SCAN relaxation (6 atoms, 1,008 k-points, 5 steps): 20 s on 16 vCPUs (Intel Xeon).", "Our DFT code, r²SCAN single point with band energies (6 atoms, 405 k-points, bands at 168 k-points): 41 s on 4 vCPUs (Intel Xeon).", "Our DFT code, r²SCAN single point with density of states (6 atoms, 196 k-points, 1,568-point k-mesh for the density of states): 28 s on 4 vCPUs (Intel Xeon).", "Our DFT code, r²SCAN+SOC single point with density of states (6 atoms, 196 k-points, 1,568-point k-mesh for the density of states): 17 s on 16 vCPUs (AMD EPYC).", "Together these used 34 vCPU-minutes."]}}